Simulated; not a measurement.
{"property": "hyperfine couplings of a paramagnetic defect, as ESR and ENDOR would see them", "host": "Hf₀.₅Zr₀.₅O₂ in hafnia's polar orthorhombic form, with Hf and Zr in alternate (001) planes", "formula": "HfZrO4", "defect": "Sc on a site of Hf next to Si on a site of Hf", "symbol": "Sc_Hf–Si_Hf", "charge": 0, "spin_S": "1/2", "method": "Every coupling is calculated by DFT, and not measured, in the plane-wave PAW program VASP 6.6.1 (a patched build), with the tensors as in Szász, Hornos, Marsman and Gali (Phys. Rev. B 88, 075202). Each is under its method's name: the screened hybrid HSE06; DD-PBE0, an unscreened hybrid with a share of 1/ε∞ = 0.205 of exact exchange (with ε∞ from r²SCAN in our DFT code); the meta-GGA r²SCAN; or the GGA PBEsol. With less exact exchange a trapped carrier tends to spread further. The cell has 144 sites, on r²SCAN's lattice from our DFT code, with the Γ point alone, a cutoff of 400 eV and the PAW files Hf_sv, O, Sc_sv, Si_GW and Zr_sv_GW. The starting structure and the spin came from an earlier search over sites, shapes and spins, in r²SCAN and HSE06 in our DFT code. HSE06 relaxed it at that spin, aiming at forces under 0.05 eV/Å. Each method was then made self-consistent at that one structure and spin, from HSE06's orbitals. The contact term includes VASP's perturbative term for the core's polarisation at O and Sc, which VASP finds with a GGA's potential in every method. It leaves out the frozen core's polarisation at Hf, Si and Zr. No quadrupole coupling is given for Hf, as the field gradient there depends too much on the PAW file or on spin–orbit coupling. The calculation is scalar-relativistic, with no spin–orbit coupling, and so has no g shift and no orbital term. It has no vibrations either. Nuclear spins, moments and abundances are from EasySpin's table, after Stone (IAEA INDC(NDS)-0658 and 0650).", "lab_check": "For nuclei other than transition-metal guests' own, the method passed its check against 73 measured couplings of 45 centres: HSE06's median error in a coupling's size was 7%, with 65 within 30%. DD-PBE0's was 7%, r²SCAN's 10% and PBEsol's 19%. HSE06's median error in 16 measured quadrupole couplings' sizes was 8%, and 58 of 71 centres had the point group of their source's model. Signs weren't checked, and many of the measured values were read from abstracts or from others' tables. Another 8 measured centres have no finished calculation.", "known_error": "In tests in HSE06 on a few centres, the largest coupling of the atom with the most spin changed by up to 7% in a cell twice as large (5 centres, in SiC, AlN, Si₃N₄ and HfO₂), by up to 3% with a higher cutoff and finer grids (9 centres), and by under 1% when relaxed further (10). In the first two of those tests, weaker couplings changed by up to 11% and 6%. All of those were at the Γ point. For five more centres in smaller cells of InGaZnO₄, In₂O₃ and ZnO, three of them at a mean-value point, the higher cutoff and finer grids changed none by over 4%. In narrower gaps the spin reaches further, and the errors are larger: for Se⁺ in Si, in PBEsol, 512 sites on a mesh changed the nearest Si's coupling by about 20%, and a weaker one by over a factor of two. Each PAW file was tested on a few small radicals or free ions, against all-electron X2C in PySCF in the same functional, with the coupling's operator by our own code. Each isotope below has VASP's error in a for the worst test with s-like spin, and for the worst with pure p or d spin, whose a comes from polarisation alone, where there was such a test. Those errors are percentages of the all-electron HSE06 value, and a positive one lies on the side away from zero. With p or d spin, much of r²SCAN's and PBEsol's difference from HSE06 in a is this error in the core's treatment, so b and the atoms' spins compare the functionals more fairly. The field gradients weren't tested in that way. Quadrupole couplings of B, Zn, Ga, Ge and In may be somewhat off. Searching 61 defects again, with three times the random moves, found a lower state at 7 of their 183 stable charges (4%).", "definitions": "Couplings are for H = S·A·I, with the state's whole spin S, and include the sign of the isotope's magnetic moment. The isotropic part a is the contact term. The axial part b is half of the dipolar principal value of largest size, so an axial tensor has a + 2b along its axis and a − b across it. At g = 2, 28.0 MHz splits a line by 1 mT. Vzz is the electric field gradient's principal value of largest size, and η is |Vxx − Vyy|/|Vzz|. In the methods other than HSE06, b and Vzz are from the principal values whose axes lie nearest to HSE06's. An atom's spin is the net spin, in electrons, of all the space that is nearer to it than to any other atom, so a vacancy's is shared among its neighbours. The parts by angular momentum are those within its PAW sphere, which misses much of a diffuse orbital and can take in some of a neighbour's. Places are in Å from the defect's middle. They and the axes are in the Cartesian frame of the primitive cell below. A small v is a vacancy.", "notes": ["The search met a lower state, at this charge or another, in which the host had rearranged further or another defect had formed. That state wasn't taken as a start.", "A small a of Zr is rough, and wasn't used in finding the point group. The couplings were calculated with VASP's fine grid doubled. "], "structure_in_HSE06": {"in_words": "One Sc lies on a 7-fold site of Hf, with 7 O at 2.04 to 2.80 Å. One Si lies 0.43 Å from a 7-fold site of Hf, with 6 O at 1.76 to 1.88 Å. Those two atoms are 4.14 Å apart.", "atoms_as_element_x_y_z_spin": ["Sc -1.53 -1.40 -0.09 0.00", "Si 1.53 1.40 0.09 -0.01", "O 0.65 0.18 -0.84 0.73", "O 1.73 0.38 1.56 0.00", "O 0.14 2.30 0.80 0.00", "O 2.56 2.55 1.04 0.00", "O 2.04 2.52 -1.30 0.00", "O 2.85 0.35 -0.73 0.24", "O -2.28 0.30 -0.93 0.02", "O -2.85 -2.40 1.11 0.00", "O -0.88 -0.38 1.65 0.00", "O -0.35 -2.56 -1.44 0.00", "O -0.17 -2.75 1.10 0.00", "O -3.07 -2.44 -1.44 0.00"]}, "spin_on_all_atoms_by_element": {"HSE06": {"Hf": 0.0, "O": 1.02, "Sc": 0.0, "Si": -0.01, "Zr": -0.01}, "DD-PBE0": {"Hf": 0.0, "O": 1.02, "Sc": 0.0, "Si": -0.01, "Zr": -0.01}, "r²SCAN": {"Hf": 0.0, "O": 1.02, "Sc": 0.0, "Si": -0.01, "Zr": -0.01}, "PBEsol": {"Hf": 0.0, "O": 1.02, "Sc": 0.0, "Si": -0.01, "Zr": -0.01}}, "isotopes": {"²⁹Si": {"I": "1/2", "γ/2π_MHz/T": -8.465, "natural_abundance_percent": 4.6832, "tests_on_radicals": {"with s-like spin": {"all_electron_a_in_HSE06_MHz": -416, "VASP's_error_percent": {"HSE06": 1, "r²SCAN": -5, "PBEsol": 2}}, "with pure p spin": {"all_electron_a_in_HSE06_MHz": -145, "VASP's_error_percent": {"HSE06": 3, "r²SCAN": -15, "PBEsol": 8}}, "VASP's_error_in_b_in_HSE06_percent": -1}}, "⁴⁵Sc": {"I": "7/2", "γ/2π_MHz/T": 10.359, "Q_barn": -0.22, "natural_abundance_percent": 100.0, "tests_on_radicals": {"with pure d spin": {"all_electron_a_in_HSE06_MHz": -230, "VASP's_error_percent": {"HSE06": 3, "r²SCAN": -24, "PBEsol": 4}}, "with s-like spin": {"all_electron_a_in_HSE06_MHz": 1569, "VASP's_error_percent": {"HSE06": -4, "r²SCAN": 1, "PBEsol": -4}}, "VASP's_error_in_b_in_HSE06_percent": 13}}, "¹⁷O": {"I": "5/2", "γ/2π_MHz/T": -5.774, "Q_barn": -0.0256, "natural_abundance_percent": 0.038, "tests_on_radicals": {"with s-like spin": {"all_electron_a_in_HSE06_MHz": -275, "VASP's_error_percent": {"HSE06": 3, "r²SCAN": 15, "PBEsol": 6}}, "with pure p spin": {"all_electron_a_in_HSE06_MHz": -58.8, "VASP's_error_percent": {"HSE06": 5, "r²SCAN": 69, "PBEsol": 19}}, "VASP's_error_in_b_in_HSE06_percent": 2}}, "¹⁷⁷Hf": {"I": "7/2", "γ/2π_MHz/T": 1.728, "Q_barn": 3.37, "natural_abundance_percent": 18.6, "tests_on_radicals": {"with pure d spin": "none", "with s-like spin": {"all_electron_a_in_HSE06_MHz": 511, "VASP's_error_percent": {"HSE06": 10, "r²SCAN": 10, "PBEsol": 12}}, "VASP's_error_in_b_in_HSE06_percent": -7}}, "⁹¹Zr": {"I": "5/2", "γ/2π_MHz/T": -3.975, "Q_barn": -0.176, "natural_abundance_percent": 11.22, "tests_on_radicals": {"with pure d spin": {"all_electron_a_in_HSE06_MHz": 241, "VASP's_error_percent": {"HSE06": 16, "r²SCAN": 58}}, "with s-like spin": {"all_electron_a_in_HSE06_MHz": -255, "VASP's_error_percent": {"HSE06": -12, "r²SCAN": -9, "PBEsol": -10}}, "VASP's_error_in_b_in_HSE06_percent": 0}}}, "about_the_shells": "No symmetry was imposed on the runs. The approximate point group has those of the crystal's operations that keep the nearby atoms within 0.07 Å (0.2 Å in a flexible network, if its bonds match), and the main spins and their couplings within 15%, in HSE06 or on a mesh if one was run. Spins and tensors are averaged over it, since the supercell and its k-point often have less symmetry than the defect. Where they split like nuclei by more than that, the group found is too low. A shell is the nuclei of one element that lie about as far from the defect's middle and whose principal values match within about 5% of the largest, by symmetry or by chance. Its values are their mean, and its place, neighbours and axis are those of one of them. Only the defect's own atoms, those with the most spin and the most strongly coupled are given, and none that lies nearly as close to the defect's image in the next cell. The values are for one frozen structure, whose spin can be gathered on fewer atoms than ESR finds. A real centre that hops or tunnels between like distortions shows their average, and one on another of the host's sites may differ.", "approximate_point_group": "C1", "shells": [{"nucleus": "²⁹Si", "count": 1, "role": "the defect's own", "place_Å": "1.53 1.40 0.09", "from_the_nearest_atom_with_the_most_spin_Å": 1.76, "neighbours": "6 O at 1.76 to 1.88 Å", "spin_on_each_atom": {"HSE06": -0.013, "DD-PBE0": -0.013, "r²SCAN": -0.013, "PBEsol": -0.009}, "spin_in_its_sphere_in_HSE06": {"s": -0.004, "p": -0.008, "d": -0.002}, "isotropic_a_MHz": {"HSE06": 33.7, "DD-PBE0": 32.4, "r²SCAN": 31.2, "PBEsol": 27.9}, "axial_b_MHz": {"HSE06": -0.71, "DD-PBE0": -0.7, "r²SCAN": -0.54, "PBEsol": -0.61}, "principal_values_in_HSE06_MHz": [34.8, 33.9, 32.2], "axis_of_b_in_HSE06": "0.61 0.72 0.33"}, {"nucleus": "⁴⁵Sc", "count": 1, "role": "the defect's own", "place_Å": "-1.53 -1.40 -0.09", "from_the_nearest_atom_with_the_most_spin_Å": 2.8, "neighbours": "7 O at 2.04 to 2.80 Å", "spin_on_each_atom": {"HSE06": -0.001, "DD-PBE0": -0.001, "r²SCAN": -0.002, "PBEsol": -0.001}, "spin_in_its_sphere_in_HSE06": {"d": -0.001}, "isotropic_a_MHz": {"HSE06": -2.99, "DD-PBE0": -2.94, "r²SCAN": -3.57, "PBEsol": -2.8}, "core's_part_of_a_in_HSE06_MHz": 0.19, "axial_b_MHz": {"HSE06": 0.7, "DD-PBE0": 0.69, "r²SCAN": 0.63, "PBEsol": 0.61}, "principal_values_in_HSE06_MHz": [-3.72, -3.67, -1.58], "axis_of_b_in_HSE06": "0.83 0.45 -0.32", "quadrupole_coupling_eQVzz/h_MHz": {"HSE06": -20.8, "DD-PBE0": -20.6, "r²SCAN": -20.6, "PBEsol": -19.1}, "η_in_HSE06": 0.56}, {"nucleus": "¹⁷O", "count": 1, "role": "the one with the most spin in HSE06", "place_Å": "0.65 0.18 -0.84", "neighbours": "1 Si at 1.76 Å, 1 Zr at 2.50 Å and 1 Sc at 2.80 Å", "spin_on_each_atom": {"HSE06": 0.732, "DD-PBE0": 0.713, "r²SCAN": 0.684, "PBEsol": 0.606}, "spin_in_its_sphere_in_HSE06": {"s": 0.012, "p": 0.607}, "isotropic_a_MHz": {"HSE06": -49.8, "DD-PBE0": -45.0, "r²SCAN": -90.5, "PBEsol": -29.1}, "core's_part_of_a_in_HSE06_MHz": 97.9, "axial_b_MHz": {"HSE06": -114, "DD-PBE0": -112, "r²SCAN": -108, "PBEsol": -92.9}, "principal_values_in_HSE06_MHz": [-278, 64.7, 64.1], "axis_of_b_in_HSE06": "0.96 -0.29 -0.05", "quadrupole_coupling_eQVzz/h_MHz": {"HSE06": -11.3, "DD-PBE0": -10.9, "r²SCAN": -10.2, "PBEsol": -8.4}, "η_in_HSE06": 0.8}, {"nucleus": "¹⁷O", "count": 1, "place_Å": "2.85 0.35 -0.73", "from_the_nearest_atom_with_the_most_spin_Å": 2.21, "neighbours": "1 Si at 1.88 Å, 1 Hf at 2.10 Å and 1 Zr at 2.24 Å", "spin_on_each_atom": {"HSE06": 0.244, "DD-PBE0": 0.255, "r²SCAN": 0.265, "PBEsol": 0.29}, "spin_in_its_sphere_in_HSE06": {"s": 0.008, "p": 0.213}, "isotropic_a_MHz": {"HSE06": -54.2, "DD-PBE0": -51.5, "r²SCAN": -64.2, "PBEsol": -39.7}, "core's_part_of_a_in_HSE06_MHz": 35.3, "axial_b_MHz": {"HSE06": -41.5, "DD-PBE0": -42.9, "r²SCAN": -44.3, "PBEsol": -46.2}, "principal_values_in_HSE06_MHz": [-137, -13.1, -12.4], "axis_of_b_in_HSE06": "0.94 0.28 0.17", "quadrupole_coupling_eQVzz/h_MHz": {"HSE06": -3.15, "DD-PBE0": -3.21, "r²SCAN": -3.21, "PBEsol": -3.38}, "η_in_HSE06": 0.56}, {"nucleus": "¹⁷O", "count": 1, "place_Å": "-2.28 0.30 -0.93", "from_the_nearest_atom_with_the_most_spin_Å": 2.93, "neighbours": "1 Sc at 2.04 Å, 1 Zr at 2.10 Å and 1 Hf at 2.17 Å", "spin_on_each_atom": {"HSE06": 0.02, "DD-PBE0": 0.021, "r²SCAN": 0.026, "PBEsol": 0.034}, "spin_in_its_sphere_in_HSE06": {"s": 0.001, "p": 0.018}, "isotropic_a_MHz": {"HSE06": -4.66, "DD-PBE0": -4.45, "r²SCAN": -6.21, "PBEsol": -3.7}, "core's_part_of_a_in_HSE06_MHz": 2.9, "axial_b_MHz": {"HSE06": -3.66, "DD-PBE0": -3.83, "r²SCAN": -4.65, "PBEsol": -5.48}, "principal_values_in_HSE06_MHz": [-12.0, -1.04, -0.96], "axis_of_b_in_HSE06": "0.99 0.11 0.09", "quadrupole_coupling_eQVzz/h_MHz": {"HSE06": 1.39, "DD-PBE0": 1.35, "r²SCAN": 1.26, "PBEsol": 1.16}, "η_in_HSE06": 0.48}, {"nucleus": "¹⁷⁷Hf", "count": 1, "place_Å": "3.85 -1.41 -0.18", "from_the_nearest_atom_with_the_most_spin_Å": 3.63, "neighbours": "7 O at 2.10 to 2.23 Å", "spin_on_each_atom": {"HSE06": -0.001, "DD-PBE0": -0.001, "r²SCAN": -0.001, "PBEsol": 0.0}, "spin_in_its_sphere_in_HSE06": {"d": -0.001}, "isotropic_a_MHz": {"HSE06": -7.42, "DD-PBE0": -7.51, "r²SCAN": -9.08, "PBEsol": -8.83}, "axial_b_MHz": {"HSE06": 0.25, "DD-PBE0": 0.26, "r²SCAN": 0.23, "PBEsol": 0.21}, "principal_values_in_HSE06_MHz": [-7.81, -7.54, -6.91], "axis_of_b_in_HSE06": "0.42 0.91 0.03"}, {"nucleus": "⁹¹Zr", "count": 1, "place_Å": "3.46 1.30 -2.67", "from_the_nearest_atom_with_the_most_spin_Å": 3.53, "neighbours": "7 O at 2.04 to 2.34 Å", "spin_on_each_atom": {"HSE06": -0.002, "DD-PBE0": -0.002, "r²SCAN": -0.002, "PBEsol": -0.001}, "spin_in_its_sphere_in_HSE06": {"s": -0.001, "d": -0.001}, "isotropic_a_MHz": {"HSE06": 3.31, "DD-PBE0": 3.37, "r²SCAN": 3.59, "PBEsol": 3.99}, "axial_b_MHz": {"HSE06": -0.18, "DD-PBE0": -0.2, "r²SCAN": -0.2, "PBEsol": -0.23}, "principal_values_in_HSE06_MHz": [3.66, 3.32, 2.94], "quadrupole_coupling_eQVzz/h_MHz": {"HSE06": -33.5, "DD-PBE0": -33.6, "r²SCAN": -32.8, "PBEsol": -33.5}, "η_in_HSE06": 0.88}, {"nucleus": "⁹¹Zr", "count": 1, "place_Å": "0.91 -1.38 -2.78", "from_the_nearest_atom_with_the_most_spin_Å": 2.5, "neighbours": "7 O at 2.01 to 2.50 Å", "spin_on_each_atom": {"HSE06": -0.004, "DD-PBE0": -0.004, "r²SCAN": -0.004, "PBEsol": -0.003}, "spin_in_its_sphere_in_HSE06": {"s": -0.001, "d": -0.002}, "isotropic_a_MHz": {"HSE06": 2.4, "DD-PBE0": 2.14, "r²SCAN": 2.19, "PBEsol": 1.99}, "axial_b_MHz": {"HSE06": -0.35, "DD-PBE0": -0.37, "r²SCAN": -0.33, "PBEsol": -0.43}, "principal_values_in_HSE06_MHz": [2.82, 2.68, 1.69], "axis_of_b_in_HSE06": "0.10 0.59 0.80", "quadrupole_coupling_eQVzz/h_MHz": {"HSE06": -63.5, "DD-PBE0": -63.1, "r²SCAN": -61.8, "PBEsol": -59.9}, "η_in_HSE06": 0.34}], "agreement_between_methods": {"about": "Each is against HSE06. The overlap is 1 − Σ|s − s′|/Σ(|s| + |s′|) over all atoms, and is 1 where their spins are the same. The counts and the mean are over the shells above that have a principal value of 5 MHz or more in HSE06, and the mean is of the changes' sizes, in the principal value whose axis lies nearest to that of HSE06's largest. DD-PBE0 has nearly HSE06's share of exact exchange in this host, so their agreement is little test.", "DD-PBE0": {"overlap_of_the_atoms'_spins": 0.98, "shells_with_the_same_sign_of_a": "5 of 5", "same_strongest_shell": true, "mean_change_in_the_largest_principal_value_percent": 2}, "r²SCAN": {"overlap_of_the_atoms'_spins": 0.95, "shells_with_the_same_sign_of_a": "5 of 5", "same_strongest_shell": true, "mean_change_in_the_largest_principal_value_percent": 16}, "PBEsol": {"overlap_of_the_atoms'_spins": 0.88, "shells_with_the_same_sign_of_a": "5 of 5", "same_strongest_shell": true, "mean_change_in_the_largest_principal_value_percent": 17}}, "host_crystal": {"space_group": "Pc", "primitive_cell_Å": ["0.0000 5.0511 0.0000", "-0.0077 0.0000 5.0781", "5.2654 0.0000 -0.0080"], "supercell_matrix": [[-2, 1, -1], [1, -2, -1], [-1, -2, 1]], "nearest_image_Å": 12.5}, "run_times": ["a rough start in PBEsol or PBEsol+U, an HSE06 relaxation, and the couplings in HSE06 and then in the three other methods, in VASP (144 atoms): 7,765 s on 16 vCPUs (Intel Xeon)."]}